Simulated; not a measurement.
{"formula": "Ca2CuZn3Al4", "space_group": "P-4m2", "property": "Bader charges", "method": {"name": "r²SCAN, with Bader's analysis of the density", "program": "our DFT code", "known_error": "In our tests on over 100 crystals, our DFT code's and VASP's mean charges of an element differed by 0.01 e in the median, and by about 0.3 e at most, in perchlorates, where our DFT code's match a calculation with all the electrons."}, "notes": ["Sites are numbered by element in the order of the structure's list, and are given only where an element's atoms differ by 0.05 e or more.", "A Bader charge is not an oxidation state: in a salt it's usually smaller, and in an alloy it also counts how the atoms share the space.", "Our own script averages the atoms' charges, and gives any maximum of the density on a bond between two like atoms of a non-metal or metalloid to those atoms.", "Electrons between the atoms, as in an electride, count as an atom's unless the density has a maximum there."], "values": {"mean_charges_e": {"Ca": 1.38, "Cu": -1.26, "Zn": -1.51, "Al": 0.76}, "charges_of_unlike_sites_e": {"Zn1": -1.13, "Zn2": -1.69, "Al1": 0.68, "Al2": 0.68, "Al3": 0.83}, "mean_basin_volumes_Å3": {"Ca": 14.4, "Cu": 22.4, "Zn": 25.8, "Al": 15.0}}, "structure": {"cell": {"a": 4.174, "c": 10.834}, "sites": [["Ca", "2g", 0, 0.5, 0.2434], ["Cu", "1a", 0, 0, 0], ["Zn", "1b", 0.5, 0.5, 0], ["Zn", "2g", 0, 0.5, 0.6421], ["Al", "1c", 0.5, 0.5, 0.5], ["Al", "1d", 0, 0, 0.5], ["Al", "2g", 0, 0.5, 0.8749]], "relaxed_in": "r²SCAN", "starting_structure": "a calculated one from the Alexandria database"}, "ground_state": {"method": "r²SCAN", "program": "our DFT code", "energy_above_hull_meV_per_atom": 62, "magnetic_order": "none"}, "run_times": {"this_property": ["Our DFT code, r²SCAN single point with Bader charges (10 atoms, 486 k-points): 47 s on 4 vCPUs (Intel Xeon)."]}}